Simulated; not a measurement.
{"formula": "Nb2B3", "space_group": "Cmcm", "property": "optical response and colour of a metal", "method": {"name": "r²SCAN", "program": "dft", "known_error": "In our tests on 21 metals, its reflectance near 633 nm missed the measured one by 4 percentage points in the median, but by 19 to 28 in copper, TiN and AuAl₂, and in an earlier test by 38 in VN."}, "notes": ["The spectrum is that of independent particles, without local fields or spin–orbit coupling. The free electrons' damping isn't calculated, but taken as 0.1 eV. The transitions between bands are smeared by 0.1 eV, and their lifetimes, which would smooth peaks and dips, are left out.", "A reflectance is a flat surface's at normal incidence, and the colour is that of its mirror reflection in daylight. They and ε are means over polarisations. The film is free-standing and has that mean ε, and the sunlight is AM1.5G. The sphere is far smaller than the wavelength, and a value for a range is a mean over photon energy.", "The lowest plasmon is taken as the first energy at which ε₁ rises through zero with an ε₂ under 2, or under 5 if that zero is sharp. The strongest peak of energy loss can lie far higher. Over 8 eV ε₁ often grazes zero, so the plasmon can be many eV wide, and another zero could have counted. Its energy hasn't been tested against measurement."], "structure": {"cell": {"a": 3.308, "b": 19.487, "c": 3.128}, "sites": [["Nb", "4c", 0, 0.0689, 0.25], ["Nb", "4c", 0, 0.7975, 0.25], ["B", "4c", 0, 0.3844, 0.25], ["B", "4c", 0, 0.477, 0.25], ["B", "4c", 0, 0.6652, 0.25]], "relaxed_in": "r²SCAN", "starting_structure": "a calculated one from the Materials Project"}, "values": {"unscreened_plasma_energy_of_free_electrons_eV": 5.66, "least_unscreened_plasma_energy_over_polarisations_eV": 4.81, "polarisation_of_plasmon_and_onset": "along c", "lowest_plasmon_eV": 23.54, "interband_onset_eV": null, "reflectance_percent": {"450 nm": 51, "550 nm": 54, "633 nm": 56, "650 nm": 57}, "permittivity_at_633_nm": {"ε1": -2.9, "ε2": 19}, "interband_ε2": {"0.5 eV": 89, "0.75 eV": 64, "1 eV": 42, "1.25 eV": 27, "1.5 eV": 23, "2 eV": 18, "3 eV": 14, "5 eV": 12}, "plasmonic_quality_−ε1/ε2_at_633_nm": 0.15, "colour_CIELAB": {"L*": 78, "a*": 0, "b*": 3, "C*": 3}, "sunlight_absorbed_by_an_opaque_piece_percent": 36, "daylight_through_a_10_nm_film_percent": 24, "width_of_hyperbolic_range_eV": 0.0, "absorption_of_a_small_sphere_in_water_um2_per_um3": {"400 to 700 nm": 16, "700 to 1350 nm": 4.7}, "mean_interband_ε2_from_800_to_2500_nm": 46}, "ground_state": {"method": "r²SCAN", "program": "dft", "energy_above_hull_meV_per_atom": 0, "magnetic_order": "none"}, "notes_on_the_results": {"notes": ["The free electrons' plasma energy is 5.66 eV (5.7 along a, 4.8 along b and 6.4 along c). The plasmon is given for light polarised along c, where the crystal conducts best. That polarisation's ε₁ first rises through zero at 2.97 eV, but with an ε₂ of 12 that is too damped to count as a plasmon. The lowest zero that is sharp, or has little loss, is the plasmon at 23.54 eV.", "For light polarised along c, the ε₂ of the transitions between bands is already over 1 at 0.3 eV, the lowest energy that is looked at, so no onset is given. A clear window, in which it stays under 1 just above the plasmon, is looked for only where the plasmon lies under 5 eV.", "At 633 nm, depending on the polarisation, it reflects 54% along a, 58% along b and 55% along c, a contrast of 4 points.", "The absorption of a small sphere of it in water has no strong, clear peak between 0.5 and 5 eV, but rises to 38 μm² per μm³ by 5 eV. The sphere's plasmon needs ε₁ near −3.5 and a small ε₂.", "From 4.97 eV to 6.90 eV, ε₁ is negative for one polarisation and positive for another, and that is the widest of several such stretches. But to count as hyperbolic it has to be larger in size than ε₂ in both, and no such range is 0.05 eV wide. Within that stretch it comes nearest at 5.48 eV, where ε is −2.1 + 12i along a, 1.1 + 10i along b and 1.9 + 10i along c."]}, "run_times": {"this_property": ["r²SCAN single point with independent-particle optics (10 atoms, 630 k-points, 55 empty bands): 62 min on 4 vCPUs (Intel Xeon)."]}}